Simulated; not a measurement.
{"formula": "Y2ZnS4", "space_group": "Fd-3m", "property": "band gap", "method": {"name": "HSE06, without phonons or spin–orbit coupling, but for the values that name the coupling", "program": "dft", "known_error": "In our tests on 150 semiconductors to which it gave 1 to 4 eV, HSE06 missed the measured gap by 0.3 eV on average, and was up to about 1 eV too narrow in ionic ones."}, "notes": ["The remaining notes are on the crystal's structure and ground state.", "A real form can lie above another if it is made at high pressure or temperature. DFT can also misrank two forms, as r²SCAN puts rutile above anatase, and hcp Co above bcc."], "caution": "The crystal's structure or ground state is in some doubt; see the notes after the results.", "structure": {"origin_choice": 2, "cell": {"a": 10.974}, "sites": [["Y", "16c", 0, 0, 0], ["Zn", "8b", 0.375, 0.375, 0.375], ["S", "32e", 0.2489, 0.2489, 0.2489]], "relaxed_in": "r²SCAN", "starting_structure": "a calculated one from the Materials Project"}, "values": {"band_gap_eV": 1.64, "gap_type": "direct", "valence_top_at": "Γ", "conduction_bottom_at": "Γ", "least_direct_gap_eV": 1.64, "band_gap_with_spin_orbit_eV": 1.61}, "ground_state": {"method": "r²SCAN", "program": "dft", "energy_above_hull_meV_per_atom": 59, "band_gap_eV": 1.09, "magnetic_order": "none"}, "notes_on_the_results": {"notes": ["The gap with spin–orbit coupling is HSE06's, less the 0.03 eV that the coupling takes from the gap in r²SCAN on this structure.", "The remaining notes are on the crystal's structure and ground state.", "Another structure of this formula, one from the Materials Project in space group Pnma, lies 42 meV per atom below the crystal."]}, "run_times": {"this_property": ["HSE06 single point (14 atoms, 4×4×4 k-mesh): 16 s on 16 vCPUs (AMD EPYC).", "r²SCAN+SOC single point with band energies (14 atoms, 3×3×3 k-mesh, with a search for the band edges over many further k-points): 6 s on 16 vCPUs (AMD EPYC).", "Together these used 5.9 vCPU-minutes.", "Of these, the runs added for a study of the band edges with spin–orbit coupling (methods run: r²SCAN+SOC) used 96 vCPU-seconds.", "A calculation may also rest on runs that weren't added for it."]}}